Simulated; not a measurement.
{"formula": "NbCo2", "space_group": "Fd-3m", "property": "relaxed structure and ground state", "method": {"name": "rev-vdW-DF2", "program": "VASP 6.6.1", "in_general": "The crystal is relaxed with density functional theory in VASP, a plane-wave PAW code, using rev-vdW-DF2, a nonlocal van der Waals functional, with spin. DFT starts from a learned potential's guess (PET-MAD or PET-OMat) where that lies near the starting structure, and from the starting structure too where the guess goes far. A few collinear magnetic orders are tried wherever a moment survives, and the relaxation keeps the starting symmetry unless such an order lowers it. All this is at 0 K, for perfectly ordered crystals, without zero-point energy, spin–orbit coupling or a Hubbard U. VASP gives the energies, forces and stresses, and our own optimiser moves the atoms and the cell, with the stress corrected for the finite cutoff."}, "values": {"volume_Å3_per_atom": 12.47, "density_g_per_cm3": 9.36, "formation_energy_eV_per_atom": -0.178, "band_gap_eV": 0.0, "magnetic_order": "none"}, "structure": {"origin_choice": 2, "cell": {"a": 6.689}, "sites": [["Nb", "8a", 0.125, 0.125, 0.125], ["Co", "16d", 0.5, 0.5, 0.5]], "relaxed_in": "rev-vdW-DF2", "starting_structure": "a measured one from the Crystallography Open Database", "before_relaxation": {"space_group": "Fd-3m", "origin_choice": 2, "cell": {"a": 6.774}, "sites": [["Nb", "8a", 0.125, 0.125, 0.125], ["Co", "16d", 0.5, 0.5, 0.5]]}}, "measured": ["Measured at an unlisted temperature: a = 6.774 Å (Pargeter and Hume-Rothery, Journal of the Less-Common Metals 12, 366, 1967; COD 1525052). The relaxed volume is 3.7% smaller."], "notes_on_the_results": {"notes": ["Relaxed NbCo₂: space group Fd-3m, 6 atoms in the primitive cell, 12.47 Å³ per atom, 9.36 g/cm³", "Neighbours: Nb has 12 Co at 2.77 Å and 4 Nb at 2.90 Å. Co has 6 Co at 2.36 Å and 6 Nb at 2.77 Å [icosahedron].", "Formation energy: −0.178 eV per atom, from bcc Nb (space group Im-3m) and ferromagnetic hcp Co (space group P6_3/mmc).", "Magnetism: no moments. No lower state came from starting with parallel or opposed spins. The first, coarse run had moments, which died in the relaxation.", "Band gap (rev-vdW-DF2): none, so it is a metal. The density of states at the Fermi level, averaged over about 0.1 eV, is 1.54 per eV per atom."]}, "run_times": {"this_calculation": ["VASP, rev-vdW-DF2 single point, 12 runs: from 38 s (6 atoms, 8×8×8 k-mesh, light settings) to 8.5 min (12 atoms, 256 k-points, spin-polarised, light settings) on 16 vCPUs, summing to 27 min.", "The learned potential PET-OMat, finite-difference Hessian to precondition DFT's relaxation, 2 runs (6 atoms): 7 to 8 s each on 4 vCPUs (AMD EPYC).", "VASP, rev-vdW-DF2 relaxation, 2 runs (6 atoms, 7×7×7 k-mesh, spin-polarised, 3 steps): 4.6 to 6.2 min each on 16 vCPUs (AMD EPYC).", "VASP, rev-vdW-DF2 single point with band energies (6 atoms, 9×9×9 k-mesh, bands at 68 k-points): 1.8 min on 16 vCPUs (AMD EPYC).", "Together these used 11 vCPU-hours."]}}